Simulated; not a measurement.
{"formula": "Cs2S2", "space_group": "Immm", "property": "electronic permittivity and Born charges", "method": {"name": "HSE06 perturbation theory, with the ions held, on the structure from r²SCAN+rVV10", "program": "dft", "known_error": "In our tests of HSE06 on 19 crystals without moments, the electronic permittivity was typically 2% from the measured one, and at worst 35% too low."}, "notes": ["The indices and the reflectance, at normal incidence, hold well below the gap and above the vibrations, and the polarisability is by Clausius and Mossotti's relation. A single permittivity is a mean over directions, and the single index and the reflectance follow from the mean electronic permittivity. The principal indices are listed lowest first, and the birefringence is their spread.", "Tensors have x along a and y in the plane of a and b, and a Born tensor is that of the atom at its site's listed position, with a row for each direction of the field.", "The structure's stability wasn't tested in HSE06.", "The remaining notes are on the crystal's structure and ground state.", "A real form can lie above another if it is made at high pressure or temperature. DFT can also misrank two forms, as r²SCAN puts rutile above anatase, and hcp Co above bcc.", "The gap in r²SCAN+rVV10 is typically 20 to 30% too narrow, by our tests."], "caution": "The crystal's structure or ground state is in some doubt; see the notes after the results.", "structure": {"cell": {"a": 5.091, "b": 7.387, "c": 8.821}, "sites": [["Cs", "4i", 0, 0, 0.2615], ["S", "4g", 0, 0.3571, 0]], "relaxed_in": "r²SCAN+rVV10", "starting_structure": "a measured one from the Crystallography Open Database"}, "values": {"electronic_permittivity": 2.9, "refractive_index": 1.7, "principal_refractive_indices": [1.671, 1.682, 1.753], "birefringence": 0.081, "reflectance_below_the_gap": 0.068, "electronic_polarisability_Å3_per_formula_unit": 15.3, "electronic_permittivity_tensor": [[2.79, 0, 0], [0, 3.07, 0], [0, 0, 2.83]], "born_charges_e": [{"site": "Cs", "mean": 1.21, "tensor": [[1.27, 0, 0], [0, 1.15, 0], [0, 0, 1.2]]}, {"site": "S", "mean": -1.21, "tensor": [[-1.27, 0, 0], [0, -1.15, 0], [0, 0, -1.2]]}]}, "ground_state": {"method": "r²SCAN+rVV10", "program": "dft", "energy_above_hull_meV_per_atom": 12, "magnetic_order": "none"}, "notes_on_the_results": {"notes": ["The remaining notes are on the crystal's structure and ground state.", "Its volume ends 6% smaller and its cell's c ends 8% shorter than in the measured structure from which it began, which is beyond the usual error.", "The crystal lies 12 meV per atom above another structure of this formula, one built by analogy with a form of CsTe, in space group Pbam."]}, "run_times": {"this_property": ["HSE06 single point (4 atoms, 24 k-points): 6 s on 16 vCPUs (Intel Xeon).", "HSE06 DFPT permittivity and Born charges with their ground state (4 atoms, 24 k-points, further k-points of its own for the field's response): 16 s on 16 vCPUs (Intel Xeon).", "Together these used 5.9 vCPU-minutes."]}}